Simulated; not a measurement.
{"formula": "Fe2RhPt", "space_group": "P4/mmm", "property": "Bader charges", "method": {"name": "r²SCAN, with Bader's analysis of the density", "program": "our DFT code", "known_error": "In our tests on over 100 crystals, our DFT code's and VASP's mean charges of an element differed by 0.01 e in the median, and by about 0.3 e at most, in perchlorates, where our DFT code's match a calculation with all the electrons."}, "notes": ["A Bader charge is not an oxidation state: in a salt it's usually smaller, and in an alloy it also counts how the atoms share the space.", "Our own script averages the atoms' charges, and gives any maximum of the density on a bond between two like atoms of a non-metal or metalloid to those atoms.", "Electrons between the atoms, as in an electride, count as an atom's unless the density has a maximum there.", "The values leave out spin–orbit coupling.", "The remaining notes are on the crystal's structure and ground state.", "r²SCAN puts the magnetic metals Cr, Fe and Co too low in energy beside many of their compounds, so one that has been made can seem unstable, most of all where that element is among its competing phases.", "r²SCAN can give a metal moments that are too large, or that the real one lacks, and can choose the wrong order."], "values": {"mean_charges_e": {"Fe": 0.75, "Rh": -0.51, "Pt": -1.0}, "mean_basin_volumes_Å3": {"Fe": 10.0, "Rh": 15.8, "Pt": 18.3}}, "structure": {"cell": {"a": 3.95, "c": 3.47}, "sites": [["Fe", "2e", 0, 0.5, 0.5], ["Rh", "1a", 0, 0, 0], ["Pt", "1c", 0.5, 0.5, 0]], "relaxed_in": "r²SCAN", "starting_structure": "a calculated one from the Alexandria database"}, "ground_state": {"method": "r²SCAN", "program": "our DFT code", "energy_above_hull_meV_per_atom": 13, "magnetic_order": "antiferromagnetic"}, "run_times": {"this_property": ["Our DFT code, r²SCAN single point with Bader charges (8 atoms, 810 k-points, spin-polarised): 37 s on 4 vCPUs (AMD EPYC)."]}}